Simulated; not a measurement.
{"formula": "Y6Ru2Ag", "space_group": "Immm", "property": "optical response and colour of a metal", "method": {"name": "r²SCAN", "program": "dft", "known_error": "In our tests on 21 metals, its reflectance near 633 nm missed the measured one by 4 percentage points in the median, but by 19 to 28 in copper, TiN and AuAl₂, and in an earlier test by 38 in VN."}, "notes": ["The spectrum is that of independent particles, without local fields or spin–orbit coupling. The free electrons' damping isn't calculated, but taken as 0.1 eV. The transitions between bands are smeared by 0.1 eV, and their lifetimes, which would smooth peaks and dips, are left out.", "A reflectance is a flat surface's at normal incidence, and the colour is that of its mirror reflection in daylight. They and ε are means over polarisations. The film is free-standing and has that mean ε, and the sunlight is AM1.5G. The sphere is far smaller than the wavelength, and a value for a range is a mean over photon energy.", "The lowest plasmon is taken as the first energy at which ε₁ rises through zero with an ε₂ under 2, or under 5 if that zero is sharp. The strongest peak of energy loss can lie far higher. Over 8 eV ε₁ often grazes zero, so the plasmon can be many eV wide, and another zero could have counted. Its energy hasn't been tested against measurement."], "values": {"unscreened_plasma_energy_of_free_electrons_eV": 1.55, "least_unscreened_plasma_energy_over_polarisations_eV": 1.28, "polarisation_of_plasmon_and_onset": "along a", "lowest_plasmon_eV": 11.31, "interband_onset_eV": null, "reflectance_percent": {"450 nm": 55, "550 nm": 56, "633 nm": 56, "650 nm": 56}, "permittivity_at_633_nm": {"ε1": -1.2, "ε2": 21}, "interband_ε2": {"0.5 eV": 72, "0.75 eV": 46, "1 eV": 36, "1.25 eV": 34, "1.5 eV": 24, "2 eV": 20, "3 eV": 12, "5 eV": 5.5}, "plasmonic_quality_−ε1/ε2_at_633_nm": 0.06, "colour_CIELAB": {"L*": 79, "a*": -1, "b*": 1, "C*": 1}, "sunlight_absorbed_by_an_opaque_piece_percent": 42, "daylight_through_a_10_nm_film_percent": 22, "width_of_hyperbolic_range_eV": 0.0, "absorption_of_a_small_sphere_in_water_um2_per_um3": {"400 to 700 nm": 16, "700 to 1350 nm": 5.2}, "mean_interband_ε2_from_800_to_2500_nm": 40}, "structure": {"cell": {"a": 9.396, "b": 9.555, "c": 10.28}, "sites": [["Y", "8l", 0, 0.3042, 0.2412], ["Y", "8m", 0.1826, 0, 0.172], ["Y", "8n", 0.2798, 0.3197, 0], ["Ru", "4g", 0, 0.1774, 0], ["Ru", "4i", 0, 0, 0.3773], ["Ag", "2b", 0, 0.5, 0.5], ["Ag", "2d", 0.5, 0, 0.5]], "relaxed_in": "r²SCAN", "starting_structure": "a calculated one from the Alexandria database"}, "ground_state": {"method": "r²SCAN", "program": "dft", "energy_above_hull_meV_per_atom": 39, "magnetic_order": "none"}, "notes_on_the_results": {"notes": ["The free electrons' plasma energy is 1.55 eV (1.8 along a, 1.3 along b and 1.6 along c). The plasmon is given for light polarised along a, where the crystal conducts best. That polarisation's ε₁ first rises through zero at 1.09 eV, but with an ε₂ of 30 that is too damped to count as a plasmon. The lowest zero that is sharp, or has little loss, is the plasmon at 11.31 eV.", "For light polarised along a, the ε₂ of the transitions between bands is already over 1 at 0.3 eV, the lowest energy that is looked at, so no onset is given. A clear window, in which it stays under 1 just above the plasmon, is looked for only where the plasmon lies under 5 eV.", "At 633 nm, depending on the polarisation, it reflects 55% along a, 54% along b and 58% along c, a contrast of 4 points.", "The absorption of a small sphere of it in water has no strong, clear peak between 0.5 and 5 eV, but rises to 87 μm² per μm³ by 5 eV. The sphere's plasmon needs ε₁ near −3.5 and a small ε₂.", "From 0.3 eV, the lowest energy that is looked at, to 1.08 eV, ε₁ is negative for one polarisation and positive for another, and that is the widest of several such stretches. But to count as hyperbolic it has to be larger in size than ε₂ in both, and no such range is 0.05 eV wide. Within that stretch it comes nearest at 0.60 eV, where ε is −14 + 59i along a, 14 + 54i along b and −1.5 + 69i along c."]}, "run_times": {"this_property": ["r²SCAN single point with independent-particle optics (18 atoms, 5×5×5 k-mesh, 325 bands, k·p interpolation between the k-points): 73 s on 16 vCPUs (AMD EPYC)."]}}